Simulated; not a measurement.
{"formula": "Cu3SbS2", "space_group": "C2/m", "property": "relaxed structure and formation energy", "method": {"name": "r²SCAN", "program": "dft", "known_error": "On compounds other than oxides and halides in our tests, it missed measured formation enthalpies by 0.06 eV per atom and volumes by 1.6% on average. Its competing phases and elements may have used any of our builds. Put on one zero, their energies agreed within 0.13 meV per atom in nine of ten, but about one magnetic run in fifty ended in another state."}, "notes": ["A learned potential took the relaxation's first steps, and DFT finished it. No distortion of lower symmetry was looked for, except any that an order of spins or orbitals brings, so the crystal may be unstable against one.", "The values with spin–orbit coupling rest on a further run, with no atom moved. All the others leave it out.", "The hull is built from a list of measured and predicted phases of these elements, in the same method. Most of those were relaxed by a learned potential and then loosely by DFT, which in a few left the potential's cell as it was.", "In our tests the cohesive energies of 22 transition metals missed by 0.4 eV per atom on average, and a compound carries its elements' errors in proportion.", "The states at the Fermi level are averaged over about 0.1 eV.", "A label such as Cu1 counts that element's sites, in the structure's order.", "The formation energy is relative to fcc Cu, rhombohedral Sb and orthorhombic S₈.", "Our list of phases has no other structure of this formula, so none was compared."], "values": {"formation_energy_eV_per_atom": -0.143, "energy_above_hull_meV_per_atom": 98, "cohesive_energy_eV_per_atom": 3.5, "band_gap_eV": 0.0, "states_at_fermi_level_per_eV_per_atom": 0.51, "unenhanced_sommerfeld_coefficient_mJ_per_K2_per_mol_of_atoms": 1.2, "density_g_per_cm3": 5.59, "volume_Å3_per_atom": 18.62, "magnetic_order": "none", "formation_energy_with_spin_orbit_eV_per_atom": -0.142, "band_gap_with_spin_orbit_eV": 0.0, "states_at_fermi_level_with_spin_orbit_per_eV_per_atom": 0.51, "dimensions_of_bonding": 3, "is_polar": false, "nearest_neighbours_Å": {"Cu–S": 2.22, "Cu–Sb": 2.56}, "neighbours": {"Cu1": "2 S at 2.25 and 2.29 Å (108° apart), 2 Sb at 2.59 Å and 1 Cu at 2.67 Å", "Cu2": "3 S (2 at 2.25 and 1 at 2.44 Å), 1 Sb at 2.56 Å and 1 Cu at 2.58 Å [CuS₃, with angles of 100 and 116°]", "Cu3": "3 S (2 at 2.22 and 1 at 2.31 Å), 1 Cu at 2.58 Å and 1 Sb at 2.83 Å [CuS₃, with angles of 118°]", "Sb": "4 Cu (1 at 2.56, 2 at 2.59 and 1 at 2.83 Å) and 1 S at 2.59 Å", "S1": "4 Cu (2 at 2.22, 1 at 2.25 and 1 at 2.29 Å)", "S2": "4 Cu (2 at 2.25, 1 at 2.31 and 1 at 2.44 Å) and 1 Sb at 2.59 Å"}, "shortest_distances_of_other_pairs_Å": {"Sb–Sb": 3.81}, "lowest_mixture_of_other_formulas": [{"formula": "Cu9Sb4S12", "space_group": "R3", "share_of_atoms": 0.694, "formation_energy_eV_per_atom": -0.347, "structure_is_by_analogy": true}, {"formula": "Cu", "share_of_atoms": 0.25}, {"formula": "Sb", "share_of_atoms": 0.056}], "energy_above_that_mixture_meV_per_atom": 98}, "structure": {"cell": {"a": 20.608, "b": 3.813, "c": 5.924, "beta": 106.2}, "sites": [["Cu", "4i", 0.0527, 0, 0.1912], ["Cu", "4i", 0.2723, 0, 0.2044], ["Cu", "4i", 0.3867, 0, 0.1064], ["Sb", "4i", 0.3743, 0, 0.5701], ["S", "4i", 0.0564, 0, 0.8077], ["S", "4i", 0.2865, 0, 0.8086]], "relaxed_in": "r²SCAN", "before_relaxation": {"source": "a calculated one from the Alexandria database", "space_group": "C2/m", "cell": {"a": 20.877, "b": 3.804, "c": 5.941, "beta": 105.44}, "sites": [["Cu", "4i", 0.0527, 0, 0.1909], ["Cu", "4i", 0.2727, 0, 0.1983], ["Cu", "4i", 0.3873, 0, 0.0886], ["Sb", "4i", 0.3746, 0, 0.5628], ["S", "4i", 0.0559, 0, 0.8044], ["S", "4i", 0.2865, 0, 0.8051]]}}, "notes_on_the_results": {"notes": ["Through its 2 S, Cu1 shares an edge with 1 Cu, and corners with 4 Cu (Cu–S–Cu 86 to 118°). Through its 3 S, Cu2 shares edges with 2 Cu, and corners with 5 Cu (Cu–S–Cu 66 to 116°). Through its 3 S, Cu3 shares corners with 9 Cu (Cu–S–Cu 66 to 118°). That count leaves out Sb.", "No lower state came from starting with parallel spins."]}, "run_times": {"relaxation_and_ground_state": ["The learned potential PET-MAD, first guess at the structure, which DFT may not use (12 atoms): 12 s on 4 vCPUs (AMD EPYC).", "r²SCAN single point, 2 runs (12 atoms): 19 s (40 k-points, spin-polarised) and 21 s (162 k-points, light settings) on 4 vCPUs (Intel Xeon).", "r²SCAN single point, 3 runs (12 atoms): from 13 s (162 k-points, spin-polarised, light settings) to 22 s (405 k-points) on 16 vCPUs (Intel Xeon), summing to 48 s.", "r²SCAN relaxation, 2 runs (12 atoms): 13 s (405 k-points, 4 steps) and 36 s (160 k-points, 8 steps) on 16 vCPUs.", "r²SCAN single point with band energies (12 atoms, 192 k-points, bands at 264 k-points): 38 s on 16 vCPUs (Intel Xeon).", "r²SCAN single point with density of states (12 atoms, 100 k-points, 800-point k-mesh for the density of states): 15 s on 16 vCPUs (Intel Xeon).", "r²SCAN+SOC single point with density of states (12 atoms, 100 k-points, 800-point k-mesh for the density of states): 40 s on 16 vCPUs (AMD EPYC).", "Together these used 54 vCPU-minutes."]}}